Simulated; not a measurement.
{"formula": "KNbOCl4", "space_group": "C2", "property": "electric field gradients and quadrupole couplings", "method": {"name": "r²SCAN+rVV10", "program": "dft", "known_error": "In our tests on 74 crystals, 83 quadrupole couplings of various elements lay typically 10% from the measured ones, and within 25% four times in five, though small ones can be far off."}, "notes": ["The gradients are for atoms at rest. Vzz is the tensor's principal value of largest size. A coupling is the size of eQVzz/h, for the isotope's tabulated quadrupole moment Q (Stone, IAEA, INDC(NDS)-0833, 2021). A site's number counts its element's sites in the structure's order.", "The remaining notes are on the crystal's structure and ground state.", "The gap of a halide in r²SCAN+rVV10 is typically 25 to 35% too narrow, by our tests."], "structure": {"cell": {"a": 12.165, "b": 3.996, "c": 7.144, "beta": 107.76}, "sites": [["K", "2a", 0, 0, 0], ["Nb", "2b", 0, 0.5613, 0.5], ["O", "2b", 0, 1.0016, 0.5], ["Cl", "4c", 0.1415, 0.493, 0.3334], ["Cl", "4c", 0.1463, 0.4933, 0.8106]], "relaxed_in": "r²SCAN+rVV10", "starting_structure": "a calculated one, made by putting other elements into a structure from the Materials Project or the Crystallography Open Database and relaxing it with the learned potential PET-OMat"}, "values": {"sites": {"K": {"Vzz_1e21_V_per_m2": -0.38, "asymmetry": 0.45, "isotope": "39K", "quadrupole_coupling_size_MHz": 0.552, "highest_NQR_line_MHz": 0.285}, "Nb": {"Vzz_1e21_V_per_m2": -11.6, "asymmetry": 0.14, "isotope": "93Nb", "quadrupole_coupling_size_MHz": 89.6, "highest_NQR_line_MHz": 14.9}, "O": {"Vzz_1e21_V_per_m2": -1.69, "asymmetry": 0.39, "isotope": "17O", "quadrupole_coupling_size_MHz": 1.04, "highest_NQR_line_MHz": 0.305}, "Cl1": {"Vzz_1e21_V_per_m2": 8.17, "asymmetry": 0.4, "Vzz_axis": "towards a neighbouring Nb", "isotope": "35Cl", "quadrupole_coupling_size_MHz": 16.1, "highest_NQR_line_MHz": 8.28}, "Cl2": {"Vzz_1e21_V_per_m2": 8.49, "asymmetry": 0.35, "Vzz_axis": "towards a neighbouring Nb", "isotope": "35Cl", "quadrupole_coupling_size_MHz": 16.8, "highest_NQR_line_MHz": 8.56}}}, "ground_state": {"method": "r²SCAN+rVV10", "program": "dft", "energy_above_hull_meV_per_atom": 0, "magnetic_order": "none"}, "notes_on_the_results": {"notes": ["By Löwdin's projections, Cl1's p orbital along the axis of Vzz holds 1.71 electrons, and the two across it 1.86 each on average; Cl2's p orbital along the axis of Vzz holds 1.71 electrons, and the two across it 1.87 each on average. These counts move charge from anions to cations, so they compare only between sites with like neighbours, and to about 0.03 electron. In our tests an imbalance of under 0.2 electron followed the gradient poorly."]}, "run_times": {"this_property": ["r²SCAN+rVV10 single point with electric field gradients (7 atoms, 225 k-points): 19 s on 4 vCPUs (AMD EPYC).", "r²SCAN+rVV10 single point (7 atoms, 225 k-points): 45 s on 4 vCPUs (Intel Xeon).", "Together these used 4.3 vCPU-minutes."]}}